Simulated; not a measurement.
{"formula": "FeNi4", "space_group": "I4/m", "property": "optical response and colour of a metal", "method": {"name": "r²SCAN", "program": "dft", "known_error": "In our tests on 21 metals, its reflectance near 633 nm missed the measured one by 4 percentage points in the median, but by 19 to 28 in copper, TiN and AuAl₂, and in an earlier test by 38 in VN."}, "notes": ["The spectrum is that of independent particles, without local fields or spin–orbit coupling. The free electrons' damping isn't calculated, but taken as 0.1 eV. The transitions between bands are smeared by 0.1 eV, and their lifetimes, which would smooth peaks and dips, are left out.", "A reflectance is a flat surface's at normal incidence, and the colour is that of its mirror reflection in daylight. They and ε are means over polarisations. The film is free-standing and has that mean ε, and the sunlight is AM1.5G. The sphere is far smaller than the wavelength, and a value for a range is a mean over photon energy.", "These are the figures of the magnetic order that is given, and can change much with that order. The plasma energy and colour can be far off if the moments are false.", "The lowest plasmon is taken as the first energy at which ε₁ rises through zero with an ε₂ under 2, or under 5 if that zero is sharp. The strongest peak of energy loss can lie far higher. Over 8 eV ε₁ often grazes zero, so the plasmon can be many eV wide, and another zero could have counted. Its energy hasn't been tested against measurement.", "The remaining notes are on the crystal's structure and ground state.", "r²SCAN puts the magnetic metals Cr, Fe and Co too low in energy beside many of their compounds, so one that has been made can seem unstable, most of all where that element is among its competing phases.", "r²SCAN can give a metal moments that are too large, or that the real one lacks, and can choose the wrong order."], "structure": {"cell": {"a": 5.539, "c": 3.514}, "sites": [["Fe", "2a", 0, 0, 0], ["Ni", "8h", 0.1985, 0.3991, 0]], "relaxed_in": "r²SCAN", "starting_structure": "a calculated one from the Alexandria database"}, "values": {"unscreened_plasma_energy_of_free_electrons_eV": 6.3, "polarisation_of_plasmon_and_onset": "none, as they are those of the mean ε", "lowest_plasmon_eV": 11.65, "interband_onset_eV": null, "reflectance_percent": {"450 nm": 67, "550 nm": 65, "633 nm": 65, "650 nm": 66}, "permittivity_at_633_nm": {"ε1": -9.5, "ε2": 25}, "interband_ε2": {"0.5 eV": 64, "0.75 eV": 41, "1 eV": 32, "1.25 eV": 34, "1.5 eV": 33, "2 eV": 24, "3 eV": 13, "5 eV": 4.9}, "plasmonic_quality_−ε1/ε2_at_633_nm": 0.38, "colour_CIELAB": {"L*": 85, "a*": -1, "b*": -1, "C*": 1}, "sunlight_absorbed_by_an_opaque_piece_percent": 30, "daylight_through_a_10_nm_film_percent": 17, "width_of_hyperbolic_range_eV": 0.0, "absorption_of_a_small_sphere_in_water_um2_per_um3": {"400 to 700 nm": 12, "700 to 1350 nm": 3.9}, "mean_interband_ε2_from_800_to_2500_nm": 38}, "ground_state": {"method": "r²SCAN", "program": "dft", "energy_above_hull_meV_per_atom": 44, "magnetic_order": "ferromagnetic"}, "notes_on_the_results": {"notes": ["The free electrons' plasma energy is 6.30 eV (6.3 across c and 6.4 along c). The mean ε₁ first rises through zero at 6.44 eV, but with an ε₂ of 4.0 that is too damped to count as a plasmon. With such a loss a zero counts only if its width is under a fifth of its energy, and this one's width is 1.85 eV. The lowest zero that is sharp, or has little loss, is the plasmon at 11.65 eV.", "Up to 8 eV, the mean ε₂ of the transitions between bands has a local peak of 6.1 at 6.8 eV. It is already over 1 at 0.3 eV, the lowest energy that is looked at, so no onset is given. A clear window, in which it stays under 1 just above the plasmon, is looked for only where the plasmon lies under 5 eV.", "The absorption of a small sphere of it in water has no strong, clear peak between 0.5 and 5 eV, but rises to 106 μm² per μm³ by 5 eV. The sphere's plasmon needs ε₁ near −3.5 and a small ε₂.", "From 6.61 eV to 6.69 eV, ε₁ is negative for one polarisation and positive for another. But to count as hyperbolic it has to be larger in size than ε₂ in both, and no such range is 0.05 eV wide. Within that stretch it comes nearest at 6.66 eV, where ε is −0.13 + 5.4i across c and 0.11 + 5.2i along c."]}, "run_times": {"this_property": ["r²SCAN single point with independent-particle optics (5 atoms, 2,048 k-points, 44 empty bands, spin-polarised): 50 min on 4 vCPUs (AMD EPYC)."]}}